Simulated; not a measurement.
{"formula": "BaCuBe2F8", "space_group": "C2/m", "property": "relaxed structure and formation energy", "method": {"name": "r²SCAN", "program": "dft", "known_error": "On oxides and halides in our tests, it missed measured formation enthalpies by 0.07 eV per atom and volumes by 1% on average. Its competing phases and elements may have used any of our builds. Put on one zero, their energies agreed within 0.13 meV per atom in nine of ten, but about one magnetic run in fifty ended in another state."}, "notes": ["A learned potential took the relaxation's first steps, and DFT finished it. No distortion of lower symmetry was looked for, except any that an order of spins or orbitals brings, so the crystal may be unstable against one.", "The hull is built from a list of measured and predicted phases of these elements, in the same method. Most of those were relaxed by a learned potential and then loosely by DFT, which in a few left the potential's cell as it was.", "In our tests the cohesive energies of 22 transition metals missed by 0.4 eV per atom on average, and a compound carries its elements' errors in proportion.", "A label such as F1 counts that element's sites, in the structure's order.", "The formation energy is relative to bcc Ba, fcc Cu, hcp Be and F₂ molecules.", "Our list of phases has no other structure of this formula, so none was compared.", "r²SCAN can choose the wrong magnetic order, or give one to a crystal that really has none."], "caution": "Some of these results are doubtful; see the notes after them.", "structure": {"cell": {"a": 7.87, "b": 5.32, "c": 7.688, "beta": 97.7}, "sites": [["Ba", "2a", 0, 0, 0], ["Cu", "2c", 0, 0, 0.5], ["Be", "4i", 0.379, 0, 0.7129], ["F", "4i", 0.2372, 0, 0.5544], ["F", "4i", 0.3158, 0, 0.8973], ["F", "8j", 0.0103, 0.2604, 0.2952]], "relaxed_in": "r²SCAN", "before_relaxation": {"source": "a calculated one from the Alexandria database", "space_group": "C2/m", "cell": {"a": 8.058, "b": 5.398, "c": 7.802, "beta": 97.03}, "sites": [["Ba", "2a", 0, 0, 0], ["Cu", "2c", 0, 0, 0.5], ["Be", "4i", 0.3734, 0, 0.7155], ["F", "4i", 0.2327, 0, 0.5599], ["F", "4i", 0.3116, 0, 0.8997], ["F", "8j", 0.0182, 0.2611, 0.2939]]}}, "values": {"formation_energy_eV_per_atom": -3.261, "energy_above_hull_meV_per_atom": 43, "cohesive_energy_eV_per_atom": 4.97, "band_gap_eV": 1.38, "gap_is_direct": false, "least_direct_gap_eV": 1.4, "density_g_per_cm3": 3.86, "volume_Å3_per_atom": 13.29, "magnetic_order": "ferromagnetic", "kind_of_order_is_decided_in_this_method": false, "net_moment_μB_per_formula_unit": 1.0, "dimensions_of_bonding": 3, "is_polar": false, "nearest_neighbours_Å": {"Be–F": 1.54, "Cu–F": 1.86, "Ba–F": 2.65}, "neighbours": {"Ba": "10 F (4 at 2.65, 2 at 2.71 and 4 at 3.08 Å)", "Cu": "6 F (2 at 1.86 and 4 at 2.11 Å, the nearest two 180° apart) [CuF₆ octahedron, uneven bonds, angles 82 to 98°]", "Be": "4 F (1 at 1.54, 2 at 1.55 and 1 at 1.56 Å) [BeF₄ tetrahedron, angles 107 to 116°]", "F1": "1 Be at 1.54 Å and 1 Cu at 1.86 Å", "F2": "1 Be at 1.56 Å and 3 Ba (1 at 2.71 and 2 at 3.08 Å)", "F3": "1 Be at 1.55 Å, 1 Cu at 2.11 Å and 1 Ba at 2.65 Å"}, "shortest_distances_of_other_pairs_Å": {"Cu–Be": 3.2, "Ba–Be": 3.51, "Ba–Cu": 3.84}, "lowest_mixture_of_other_formulas": [{"formula": "BaBeF4", "space_group": "Pnma", "share_of_atoms": 0.5, "formation_energy_eV_per_atom": -3.941, "structure_is_from": "the Materials Project"}, {"formula": "BeF2", "space_group": "P3_121", "share_of_atoms": 0.25, "formation_energy_eV_per_atom": -3.503, "structure_is_from": "the Materials Project"}, {"formula": "CuF2", "space_group": "P2_1/c", "share_of_atoms": 0.25, "formation_energy_eV_per_atom": -1.833, "structure_is_from": "the Materials Project"}], "energy_above_that_mixture_meV_per_atom": 43}, "notes_on_the_results": {"notes": ["Another state ties with parallel spins, which are shown by convention.", "The lowest orders that were compared lie within 1 meV per magnetic atom of each other, so in this method the crystal would order only below about 10 K, if at all, unless other pairs of spins couple more strongly.", "Through its 10 F, Ba shares edges with 6 Ba, 2 Cu and 4 Be, and corners with 2 Be. Through its 6 F, Cu shares edges with 2 Ba, and corners with 6 Be. Through its 4 F, Be shares edges with 2 Ba, and corners with 1 Ba and 3 Cu.", "The magnetic order is undecided, since the lowest states are too close to rank with confidence.", "The gap depends on the order: in r²SCAN and on the same k-points, another state, with opposed spins and no net moment, has a gap that is 0.10 eV wider.", "The band gap is indirect, from the zone-boundary point k = (1, 0, −0.5) to the zone-boundary point k = (1, 0, 0). Both edges of the gap belong to the minority spin. The least direct gap within one spin lies at the zone-boundary point k = (1, 0, 0). Here k is in the reciprocal axes of the conventional cell.", "Without a U, the gap in r²SCAN of a compound with moments on an open d shell can be several times too narrow."]}, "run_times": {"relaxation_and_ground_state": ["The learned potential PET-MAD, first guess at the structure, which DFT may not use (12 atoms): 14 s on 4 vCPUs (Intel Xeon).", "r²SCAN single point, 9 runs: from 7 s (12 atoms, 63 k-points, light settings) to 25 s (24 atoms, 32 k-points, spin-polarised, light settings) on 4 vCPUs (Intel Xeon), summing to 2.3 min.", "r²SCAN single point, 5 runs (spin-polarised): from 11 s (24 atoms, 36 k-points, light settings) to 16 s (24 atoms, 128 k-points) on 16 vCPUs, summing to 70 s.", "r²SCAN relaxation (12 atoms, 64 k-points, spin-polarised, 7 steps): 18 s on 16 vCPUs (Intel Xeon).", "r²SCAN single point with band energies, 2 runs (12 atoms, 256 k-points, spin-polarised): 11 s (bands at 56 k-points) and 24 s (bands at 125 k-points) on 16 vCPUs.", "Together these used 43 vCPU-minutes."]}}